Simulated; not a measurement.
{"formula": "CsRbCl6", "space_group": "P2/m", "property": "orbital make-up of the electronic states", "method": {"name": "r²SCAN+rVV10, with Löwdin's projections of the states", "program": "our DFT code", "known_error": "In our tests on 61 crystals, our DFT code and VASP agreed within 0.05 eV on a centre and 1 point on a share nine times in ten, but another choice of orbitals often changes a share by 10 to 60% of itself, and typically moves a centre by 0.1 eV, or by 0.3 for an early metal's d and 0.7 for a metal's p."}, "notes": ["Our DFT code projects the states on free atoms' orbitals, made orthogonal by Löwdin's method, and our own script averages over energy, so counts and shares are approximate.", "A shell's centre is the mean energy of the middle 80% of its filled states, over all its element's atoms, and its marks are the means around their 10% and 90% points. Its count includes its share of the bonds, so a formally empty shell has one too.", "Energies are from the valence-band top, and states are counted down to −17 eV. A shell may have gaps between its marks, so its centre is a mean and needn't be a level. Weight in a distant band can pull a mark far out, and the centre too.", "The shares of the highest filled and the lowest empty state are means over any states that are degenerate with them. Those within 0.3 eV can differ, since a flatter band nearby can outweigh that state.", "The rest of the states lies in shells that aren't named, such as most elements' outer s, or in no orbital, as between the atoms. Most metals' empty p shells aren't projected on, so their neighbours' counts and shares take in part of that weight.", "The empty d shell of Cs isn't projected on, so the other atoms' shares take in part of that weight.", "These states are calculated without spin–orbit coupling, which would split Cs 5p and Rb 4p.", "The remaining notes are on the crystal's structure and ground state.", "DFT overbinds the Cl₃⁻ ion. In our test of the free ion, Cl⁻ and Cl₂ bind by 1.07 eV in CCSD(T), but by 1.50 in r²SCAN and 1.29 in HSE06. So a crystal that holds it can seem more stable than it is, by about that difference for each ion. In our tests on three salts of Br₃⁻ and I₃⁻, which are measured from the solid halogens, r²SCAN and HSE06 differed by under 0.1 eV, against 0.6 to 0.7 for those of F₃⁻.", "The gap of a halide in r²SCAN+rVV10 is typically 25 to 35% too narrow, by our tests."], "structure": {"cell": {"a": 5.106, "b": 5.981, "c": 7.897, "beta": 104.02}, "sites": [["Cs", "1a", 0, 0, 0], ["Rb", "1h", 0.5, 0.5, 0.5], ["Cl", "1c", 0, 0, 0.5], ["Cl", "1e", 0.5, 0.5, 0], ["Cl", "2m", 0.412, 0, 0.6973], ["Cl", "2n", 0.0995, 0.5, 0.7891]], "relaxed_in": "r²SCAN+rVV10", "starting_structure": "a calculated one from the Open Quantum Materials Database"}, "values": {"filled_shells": {"Cs 5p": {"electrons_per_atom": 6.0, "centre_eV": -6.04, "lower_mark_eV": -6.2, "upper_mark_eV": -5.4}, "Rb 4p": {"electrons_per_atom": 6.0, "centre_eV": -8.78, "lower_mark_eV": -8.8, "upper_mark_eV": -8.7}, "Cl 3p": {"electrons_per_atom": 5.3, "centre_eV": -1.59, "lower_mark_eV": -4.4, "upper_mark_eV": -0.2}}, "shares_within_0.3_eV_of_the_valence_band_top_percent": {"Cl 3p": 99, "the rest": 1}, "shares_within_0.3_eV_of_the_conduction_band_bottom_percent": {"Cl 3p": 91, "the rest": 9}, "shares_of_the_highest_filled_state_percent": {"Cl 3p": 99, "the rest": 1}, "shares_of_the_lowest_empty_state_percent": {"Cl 3p": 87, "the rest": 13}}, "ground_state": {"method": "r²SCAN+rVV10", "program": "our DFT code", "energy_above_hull_meV_per_atom": 10, "magnetic_order": "none"}, "notes_on_the_results": {"notes": ["The highest energy at which Cs 5p holds most of the states is −5.89 eV, and the next band begins 1.00 eV above that. The highest energy at which Rb 4p holds most of the states is −8.69 eV, and the next band begins 2.35 eV above that.", "The remaining notes are on the crystal's structure and ground state.", "The crystal's relaxation began in space group P-1 with 8 atoms in the primitive cell, and ended within 0.03 Å of the higher symmetry of space group P2/m."]}, "run_times": {"this_property": ["Our DFT code, r²SCAN+rVV10 single point with density of states (8 atoms, 100 k-points, 880-point k-mesh for the density of states): 13 s on 16 vCPUs (AMD EPYC)."]}}